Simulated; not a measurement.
{"formula": "GaCrO3", "space_group": "C2/c", "property": "refractive index and optical absorption", "method": {"name": "r²SCAN+U by independent particles, moved to HSE06's gap, without excitons, local fields, phonons or spin–orbit coupling", "program": "dft", "known_error": "We have no test on magnets, and in our tests on 54 other crystals with direct gaps over 1.2 eV, it missed the refractive index measured below the gap by 3% on average."}, "notes": ["In a magnet one shift for all transitions is crude, and those within an ion's own shell, which colour many such crystals, are missing.", "The onsets share the error of HSE06's gap. In our tests on 44 magnetic insulators of 3d metals, HSE06 missed the measured gap, mostly an edge of absorption, by 0.7 eV on average, and was usually too wide.", "Coordinates of k are in the reciprocal axes of the conventional cell.", "The remaining notes are on the crystal's structure and ground state.", "In our tests on oxides, the gap in r²SCAN with a U missed measured ones by 0.5 eV on average, and was about as often too wide as too narrow.", "r²SCAN+U can choose the wrong magnetic order, or give one to a crystal that really has none."], "structure": {"cell": {"a": 9.476, "b": 8.717, "c": 5.172, "beta": 99.17}, "sites": [["Ga", "8f", 0.1884, 0.0956, 0.3023], ["Cr", "4e", 0, 0.4114, 0.25], ["Cr", "4e", 0, 0.765, 0.25], ["O", "8f", 0.1108, 0.4103, 0.6178], ["O", "8f", 0.1105, 0.2561, 0.1052], ["O", "8f", 0.1315, 0.0841, 0.6268]], "relaxed_in": "r²SCAN+U (U = 1 eV on Cr)", "starting_structure": "a calculated one from the Alexandria database"}, "values": {"refractive_index_at_long_wavelengths": 1.97, "electronic_permittivity": 3.9, "refractive_index_at_589_nm": 2.01, "refractive_index_at_589_nm_by_polarisation": {"perpendicular to the bc plane": 1.97, "along b": 2.03, "along c": 2.04}, "birefringence_at_long_wavelengths": 0.074, "birefringence_at_589_nm": 0.079, "abbe_number": 37, "onset_of_direct_absorption_at_1_per_μm_eV": 4.77, "onset_above_band_gap_eV": 0.12, "onset_of_direct_absorption_at_10_per_μm_eV": 5.44, "direct_absorption_at_589_nm_per_μm": 0, "efficiency_of_an_ideal_solar_cell_0.5_μm_thick_by_direct_absorption_percent": 0.0}, "ground_state": {"method": "r²SCAN+U", "program": "dft", "energy_above_hull_meV_per_atom": 1, "magnetic_order": "antiferromagnetic"}, "notes_on_the_results": {"notes": ["Every transition is moved up by 1.56 eV, which makes the least direct gap 4.76 eV, as in HSE06. The band gap in HSE06 is 4.65 eV, and without phonons nothing is absorbed between the two.", "The transition across r²SCAN+U's least direct gap, at a point near k = (0.18, 0, 0.29), is weak: its Kane energy 2|p|²/m is 0.07 eV, as a mean over polarisations. The first transition at that point whose mean Kane energy is 1 eV or more lies 2.65 eV higher.", "Some polarisation reaches 1 per μm at 4.76 eV, and at 4.96 eV all of them do, a spread of 0.20 eV. The first polarisation lies at 32° from a and the last at 41° from c, 90° apart.", "Up to 12 eV, the mean ε₂, smoothed, has a peak of 6.3 at 8.1 eV."]}, "run_times": {"this_property": ["HSE06 single point with band energies (20 atoms, 36 k-points, bands at 7 k-points, spin-polarised): 88 s on 16 vCPUs (AMD EPYC).", "r²SCAN+U single point with independent-particle optics, 2 runs (20 atoms, 196 k-points, spin-polarised): 82 s (1 k-point for the optics, 50 empty bands) and 20 min (71 empty bands) on 16 vCPUs (AMD EPYC).", "Together these used 6.1 vCPU-hours."]}}